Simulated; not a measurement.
{"step": "Hf–O + HF → Hf–F + H–O", "site": "one of the stack's own Hf–O bonds", "place": "0.6 Å into the orthorhombic HfO₂ from interface 1, orthorhombic HfO₂(100) under amorphous SiO₂", "stack": "orthorhombic HfO₂(100) on amorphous SiO₂", "series": ["the reactions of one bond (at Hf41–O241, one of the stack's own Hf–O bonds) in a stack of orthorhombic HfO₂(100) on amorphous SiO₂, by the reagent"], "model": "The clean cell has 261 atoms and is 11.3 × 11.3 Å in the plane. It repeats 13 Å of orthorhombic HfO₂ and 13 Å of amorphous SiO₂, with no vacuum. The periodic stack has 13 Å of orthorhombic HfO₂(100), at its own lattice, and 13 Å of amorphous SiO₂, with two abrupt interfaces and no hydrogen. The crystal's longest axis is normal to the interfaces, so it is polarised along them, and not across them. The glass was melted and quenched between the crystal's faces, with springs to keep the crystal whole, on the learned potential NEP89, and then annealed on the learned potential PET-MAD, while a restraint kept the layers from polarising along the normal. This one was chosen from 8 that r²SCAN relaxed, by their energies, gaps, built-in fields and odd coordinations. r²SCAN aged it by keeping whichever of 210 local disturbances lowered it, and relaxed its atoms and its period. It is one model of many possible local structures.", "method": "Plane-wave PAW DFT in our DFT code, with waves that fade out about a cutoff of 510 eV and end at 561, the one k-point (¼, ¼, ¼) and 0.01 eV of Gaussian smearing. A model of springs sketched routes for this step, with its possible partners and the sides from which they meet. PET-MAD and another learned potential followed those, and proposed 2 routes. The meta-GGA r²SCAN took a single point at each one's top, and relaxed the ends of each, with all atoms free in a fixed lattice. It ran a climbing-image nudged elastic band of five inner images on 2 of them, and the one with about the lowest top is given, with a preference for the named bonds and for low ends. The screened hybrid HSE06 then relaxed that route's ends and band again. The values in the double range-separated hybrid HISS are single points on HSE06's structures. The values in r²SCAN+rVV10 and the GGA RPBE are single points on r²SCAN's structures. The periodic images of each stage's fitted dipole are removed by this study's own model of layered dielectrics. Every functional's start, top and end were solved with a search for lower electronic states. This is one step at one site of one model, and another mechanism can be lower. The energies have no vibrations, tunnelling or temperature.", "known_errors": "Against 10 measured activation energies of H₂'s reaction with dangling bonds and of the H's loss, with zero-point terms, HSE06 was 0.35 eV off on average (16% of their size). That missed our marks, but beat predicting no change between like cases. The others' mean misses were: HISS 0.36 eV (17%), r²SCAN 0.39 eV (18%). At the Si and Ge of a channel, its barriers counted from H₂ in the gas were on average 0.33 eV too low (21%), and its energies to free an H atom 0.48 eV too high (18%). Some of the measured barriers count from H₂ dissolved in the oxide, which could move that first error by 0.1 eV (6%) either way. Those are all in Si, SiGe, SiC or SiO₂, and no other material's, passivant's or step's energy was checked. In 162 cases drawn at random, a wider search from another seed found a top over 0.1 eV lower in r²SCAN for 11, by up to 1.05 eV (65% of its barrier). In 124 cases, VASP's r²SCAN barrier on the same structures differed by 0.01 eV on average (0.9%).", "notes": ["The two paths differ in whether Hf46–O98 changes, so some of the functionals' spread may come from that."], "conventions": "The reaction energy is the end's less the start's. Each is this route's own local minimum, with the reactants or the products side by side, and their lowest form can lie well under it. Atoms keep their numbers in the clean stack, but for added ones and the site's own H, which follow those, and z runs across the layers. Each near atom is given in one periodic image, so a bond may cross the cell's edge. An IAO charge is an atom's charge in our DFT code's intrinsic atomic orbitals.", "bonds_in_HSE06": {"broken": ["Hf41–O241", "Hf46–F262", "Hf48–O241", "F262–H263"], "formed": ["Hf41–F262", "Hf42–O199", "Hf48–F262", "O241–H263"]}, "barrier_eV": {"HSE06": 0.38, "HISS": 0.31, "r²SCAN": 0.4, "r²SCAN+rVV10": 0.43, "RPBE": 0.58}, "reverse_barrier_eV": {"HSE06": 0.53, "HISS": 0.6, "r²SCAN": 0.49, "r²SCAN+rVV10": 0.47, "RPBE": 0.27}, "reaction_energy_eV": {"HSE06": -0.16, "HISS": -0.29, "r²SCAN": -0.09, "r²SCAN+rVV10": -0.04, "RPBE": 0.3}, "eV over the neutral site alone and HF in the gas": {"start": {"HSE06": -0.25, "HISS": -0.32, "r²SCAN": -0.51, "r²SCAN+rVV10": -0.72, "RPBE": 0.09}, "top": {"HSE06": 0.13, "HISS": -0.01, "r²SCAN": -0.11, "r²SCAN+rVV10": -0.29, "RPBE": 0.66}, "end": {"HSE06": -0.41, "HISS": -0.61, "r²SCAN": -0.6, "r²SCAN+rVV10": -0.76, "RPBE": 0.39}}, "agreement_of_the_functionals": {"spread_of_the_barrier": "0.27 eV, or 71% of HSE06's barrier", "all_give_the_reaction_energy_one_sign": false}, "paths": {"HSE06": {"distance_along_it_angstrom": [0.0, 1.51, 2.73, 4.18, 5.32, 6.52, 7.4], "uncorrected_energy_eV": [0.0, 0.14, 0.33, 0.38, 0.03, -0.07, -0.16], "lengths_angstrom": {"Hf41–O241": [2.35, 2.5, 2.97, 3.39, 3.71, 3.91, 4.0], "Hf41–F262": [3.59, 3.29, 2.7, 2.1, 2.09, 2.1, 2.13], "Hf42–O199": [3.34, 3.5, 3.39, 3.2, 3.09, 2.59, 2.21], "Hf46–F262": [2.51, 2.37, 2.31, 2.86, 3.3, 3.62, 3.79], "Hf48–O241": [2.07, 2.21, 2.28, 2.32, 2.54, 3.17, 3.52], "Hf48–F262": [3.86, 3.8, 3.82, 2.95, 2.13, 2.05, 2.03], "O241–H263": [2.6, 1.36, 0.99, 0.98, 0.96, 0.96, 0.96], "F262–H263": [0.95, 1.03, 1.67, 1.65, 2.12, 2.36, 2.36]}}, "r²SCAN": {"distance_along_it_angstrom": [0.0, 0.03, 1.52, 2.96, 4.13, 5.76, 7.26], "uncorrected_energy_eV": [0.0, 0.0, 0.13, 0.38, 0.4, 0.02, -0.09], "lengths_angstrom": {"Hf41–O241": [2.35, 2.35, 2.51, 3.05, 3.4, 3.82, 4.01], "Hf41–F262": [3.59, 3.59, 3.3, 2.5, 2.11, 2.09, 2.13], "Hf42–O199": [3.34, 3.34, 3.51, 3.38, 3.23, 2.9, 2.23], "Hf46–O98": [2.85, 2.85, 2.89, 2.87, 2.57, 2.5, 2.42], "Hf46–F262": [2.47, 2.47, 2.34, 2.41, 2.83, 3.45, 3.78], "Hf48–O241": [2.08, 2.08, 2.22, 2.27, 2.32, 2.81, 3.51], "Hf48–F262": [3.89, 3.89, 3.82, 3.64, 2.95, 2.08, 2.03], "O241–H263": [2.59, 2.58, 1.34, 1.0, 0.98, 0.96, 0.96], "F262–H263": [0.96, 0.96, 1.06, 1.59, 1.68, 2.33, 2.34]}}}, "hydrogen's_vibrations_in_r²SCAN": {"moving_atoms_with_all_others_held": ["H263"], "harmonic_modes_per_cm": {"start": [633, 825, 3280], "top": [482, 1145, 3401], "end": [370, 814, 3748]}, "note": "The top's unstable mode needs atoms that are held here, so it isn't among these, and the top's zero-point term keeps a mode too many.", "zero_point_energy_to_add_eV": {"barrier": {"H": 0.018, "D": 0.013}, "reverse_barrier": {"H": 0.006, "D": 0.004}, "reaction_energy": {"H": 0.012, "D": 0.009}}}, "rates": {"about": "Estimates as (kT/h) exp(−barrier/kT), with any zero-point term above, and with no entropy or tunnelling. They are for atoms that already lie as at that end, so the supply of a reactant isn't in them. A barrier under 0.15 eV has none, nor has a path with no top between its ends, or an end that is held or that lies over a dip. The isotope ratio is from the harmonic partition functions of the modes above. An error of 0.1 eV is a factor of 18 at 125 °C, and of 6 at 400 °C.", "forward at 125 °C": {"log10_per_second": {"HSE06": 7.9, "HISS": 8.8, "r²SCAN": 7.6, "r²SCAN+rVV10": 7.2, "RPBE": 5.3}, "spread_in_decades": 3.5, "rate_over_that_with_D_for_every_moving_H": 0.9}, "forward at 400 °C": {"log10_per_second": {"HSE06": 10.2, "HISS": 10.7, "r²SCAN": 10.0, "r²SCAN+rVV10": 9.8, "RPBE": 8.7}, "spread_in_decades": 2.0, "rate_over_that_with_D_for_every_moving_H": 0.9}, "reverse at 125 °C": {"log10_per_second": {"HSE06": 6.1, "HISS": 5.2, "r²SCAN": 6.6, "r²SCAN+rVV10": 6.9, "RPBE": 9.4}, "spread_in_decades": 4.2, "rate_over_that_with_D_for_every_moving_H": 1.0}, "reverse at 400 °C": {"log10_per_second": {"HSE06": 9.1, "HISS": 8.6, "r²SCAN": 9.4, "r²SCAN+rVV10": 9.6, "RPBE": 11.1}, "spread_in_decades": 2.5, "rate_over_that_with_D_for_every_moving_H": 1.0}}, "electrons_in_HSE06": {"gap of orthorhombic HfO₂, eV": 6.03, "start": {"iao_charges": {"F262": -0.46, "H263": 0.48, "Hf41": 1.58, "O241": -0.84}}, "top": {"iao_charges": {"F262": -0.56, "H263": 0.42, "Hf41": 1.57, "O241": -0.79}, "localised orbitals over the valence edge of orthorhombic HfO₂": [{"eV": 5.84, "spin": "both", "filling": 0.0, "largest_shares": {"Hf48": 0.46}}]}, "end": {"iao_charges": {"F262": -0.45, "H263": 0.41, "Hf41": 1.59, "O241": -0.83}}}, "ends_in_HSE06": {"start": [{"atom": "F262", "bonds_angstrom": {"H263": 0.951, "Hf46": 2.509}, "bond_angles_degrees": [105.5]}, {"atom": "H263", "bonds_angstrom": {"F262": 0.951}}, {"atom": "Hf41", "bonds_angstrom": {"O92": 2.083, "O214": 2.11, "O121": 2.121, "O120": 2.122, "O107": 2.123, "O190": 2.149, "O241": 2.346}}, {"atom": "O241", "bonds_angstrom": {"Si165": 1.67, "Hf48": 2.073, "Hf41": 2.346}, "bond_angles_degrees": [96.6, 100.7, 139.4]}], "end": [{"atom": "F262", "bonds_angstrom": {"Hf48": 2.03, "Hf41": 2.13}, "bond_angles_degrees": [113.3]}, {"atom": "H263", "bonds_angstrom": {"O241": 0.956}}, {"atom": "Hf41", "bonds_angstrom": {"O121": 2.071, "O214": 2.076, "O120": 2.099, "O92": 2.105, "F262": 2.13, "O107": 2.141, "O190": 2.177}}, {"atom": "O241", "bonds_angstrom": {"H263": 0.956, "Si165": 1.606}, "bond_angles_degrees": [120.1]}]}, "near_atoms_in_HSE06_angstrom": {"start": {"H263": [0.43, -1.79, -0.28], "O241": [-0.16, 0.68, -0.84], "F262": [1.36, -1.62, -0.21], "Si165": [0.2, 2.02, 0.09], "O197": [-1.3, -1.88, -0.86], "Hf48": [-1.73, -0.09, -1.95], "O213": [1.09, 1.86, 1.43], "O190": [1.17, 2.66, -1.07], "Hf41": [1.41, 1.11, -2.54], "O145": [-2.98, 0.36, -0.41], "O211": [-0.11, -0.03, 3.26], "O239": [-1.13, 2.87, 0.57], "O254": [3.56, -0.37, 0.9], "O210": [1.93, -1.51, 2.57], "O107": [-0.33, 0.56, -3.62], "O240": [-2.54, 0.04, 2.49], "O243": [0.81, -3.66, -1.63], "O214": [3.23, 0.83, -1.52], "O147": [-1.24, 3.21, -1.88], "O121": [1.49, -0.97, -2.9], "Si169": [4.01, -0.23, -0.6], "Si172": [-1.57, 0.47, 3.7], "O118": [-1.49, -1.69, -3.42], "Hf46": [2.38, -2.7, -2.23], "Hf42": [-0.95, -3.56, -2.47], "O233": [4.03, -1.64, -1.37], "O120": [0.78, 2.82, -3.64], "O92": [2.67, 1.2, -4.19], "O199": [-0.32, 5.11, -0.49], "O127": [3.66, 3.43, -3.02]}, "top, those over 0.1 Å from the start": {"H263": [0.0, 0.0, 0.0], "O241": [-0.66, 0.72, -0.06], "F262": [1.09, -0.41, -1.17], "Si165": [0.08, 2.17, 0.31], "O197": [-1.54, -1.83, -0.94], "O213": [1.05, 2.04, 1.57], "O190": [0.97, 2.46, -1.03], "Hf41": [1.56, 1.05, -2.6], "O145": [-3.16, 0.21, -0.55], "O239": [-1.17, 3.15, 0.71], "O254": [3.4, -0.41, 0.82], "O107": [-0.26, 0.53, -3.51], "O243": [0.77, -3.26, -1.49], "O214": [3.32, 0.9, -1.56], "O121": [1.91, -0.91, -3.38], "Hf46": [2.36, -2.67, -2.39], "O233": [3.94, -1.64, -1.44], "O92": [2.79, 1.29, -4.25], "O199": [-0.31, 5.21, -0.58]}, "end, those over 0.1 Å from the start": {"H263": [-0.21, 0.36, 1.02], "O241": [-0.64, 1.19, 0.84], "F262": [0.04, 0.05, -1.31], "Si165": [0.25, 2.48, 0.47], "O197": [-1.63, -1.95, -0.99], "Hf48": [-1.78, -0.26, -2.16], "O213": [1.47, 2.63, 1.49], "O190": [0.91, 2.49, -1.04], "O145": [-3.09, 0.19, -0.6], "O239": [-0.86, 3.69, 0.69], "O254": [3.4, -0.31, 0.8], "O107": [-0.32, 0.5, -3.73], "O243": [0.74, -3.21, -1.46], "O147": [-1.27, 3.43, -1.81], "O121": [1.66, -0.94, -3.09], "Si169": [3.94, -0.25, -0.67], "O118": [-1.44, -1.75, -3.53], "Hf46": [2.33, -2.74, -2.44], "Hf42": [-0.96, -3.83, -2.15], "O233": [3.9, -1.67, -1.43], "O199": [-0.51, 5.68, -0.91]}}, "other_routes_in_r²SCAN": ["Its top lies 0.02 eV under the given one's."], "run_times": ["r²SCAN relaxation in our DFT code (261 atoms): 95 s on 16 vCPUs (AMD EPYC).", "r²SCAN single point with a search for lower states in our DFT code (261 atoms): 261 s on 16 vCPUs (AMD EPYC).", "sketches of the reaction's routes from a model of springs: 4 s on 2 vCPUs (Intel Xeon).", "searches for saddles and their ends with a learned potential, and not DFT (263 atoms): 18 s on one shared H100.", "r²SCAN single point in our DFT code, 2 runs (263 atoms): 122 to 207 s each on 16 vCPUs (Intel Xeon, Intel Xeon 6975P-C).", "r²SCAN relaxation of a reaction's end in our DFT code, 4 runs (263 atoms): 151 to 317 s each on 16 vCPUs (AMD EPYC, Intel Xeon 6975P-C).", "search of the reaction's routes with the learned potential PET-MAD (263 atoms): 1,181 s on 16 vCPUs (AMD EPYC).", "r²SCAN elastic band in our DFT code, 2 runs (263 atoms): 607 to 933 s each on 32 vCPUs (AMD EPYC).", "r²SCAN single point with a search for lower states in our DFT code, 3 runs (263 atoms): 235 to 392 s each on 32 vCPUs (AMD EPYC, Intel Xeon).", "HSE06 relaxation in our DFT code (261 atoms): 481 s on 32 vCPUs (AMD EPYC).", "HSE06 single point with a search for lower states in our DFT code (261 atoms): 63 s on one H200.", "HSE06 relaxation of a reaction's end in our DFT code, 2 runs (263 atoms): 347 to 592 s each on 32 vCPUs (AMD EPYC, Intel Xeon).", "HSE06 elastic band in our DFT code (263 atoms): 3,753 s on 32 vCPUs (AMD EPYC).", "HSE06 single point with a search for lower states in our DFT code, 3 runs (263 atoms): 60 to 61 s each on one H100.", "HISS single point with a search for lower states in our DFT code, 3 runs (263 atoms): 77 to 79 s each on one H100.", "HISS single point with a search for lower states in our DFT code (261 atoms): 75 s on one H200.", "RPBE single point with a search for lower states in our DFT code, 3 runs (263 atoms): 84 to 117 s each on 32 vCPUs (AMD EPYC, Intel Xeon).", "RPBE single point with a search for lower states in our DFT code (261 atoms): 12 s on one H100.", "r²SCAN+rVV10 single point with a search for lower states in our DFT code, 3 runs (263 atoms): 134 to 283 s each on 32 vCPUs (AMD EPYC, Intel Xeon).", "r²SCAN+rVV10 single point with a search for lower states in our DFT code (261 atoms): 14 s on one H100.", "r²SCAN displacements of hydrogen in our DFT code, 3 runs (263 atoms): 317 to 474 s each on 16 vCPUs (AMD EPYC, Intel Xeon)."]}